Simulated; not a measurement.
{"formula": "Co4NiIn5", "space_group": "P4/mmm", "property": "Bader charges", "method": {"name": "r²SCAN, with Bader's analysis of the density", "program": "our DFT code", "known_error": "In our tests on over 100 crystals, our DFT code's and VASP's mean charges of an element differed by 0.01 e in the median, and by about 0.3 e at most, in perchlorates, where our DFT code's match a calculation with all the electrons."}, "notes": ["A Bader charge is not an oxidation state: in a salt it's usually smaller, and in an alloy it also counts how the atoms share the space.", "Our own script averages the atoms' charges, and gives any maximum of the density on a bond between two like atoms of a non-metal or metalloid to those atoms.", "Electrons between the atoms, as in an electride, count as an atom's unless the density has a maximum there.", "The remaining notes are on the crystal's structure and ground state.", "r²SCAN puts the magnetic metals Cr, Fe and Co too low in energy beside many of their compounds, so one that has been made can seem unstable, most of all where that element is among its competing phases.", "r²SCAN can give a metal moments that are too large, or that the real one lacks, and can choose the wrong order."], "caution": "The crystal's structure or ground state is in some doubt; see the notes after the results.", "values": {"mean_charges_e": {"Co": -0.29, "Ni": -0.36, "In": 0.3}, "mean_basin_volumes_Å3": {"Ni": 13.8, "Co": 13.9, "In": 16.5}}, "structure": {"cell": {"a": 3.116, "c": 15.632}, "sites": [["Ni", "1a", 0, 0, 0], ["Co", "2g", 0, 0, 0.1981], ["Co", "2g", 0, 0, 0.3997], ["In", "1d", 0.5, 0.5, 0.5], ["In", "2h", 0.5, 0.5, 0.0995], ["In", "2h", 0.5, 0.5, 0.2999]], "relaxed_in": "r²SCAN", "starting_structure": "a guess, made by putting other elements into a known structure and scaling its cell"}, "ground_state": {"method": "r²SCAN", "program": "our DFT code", "energy_above_hull_meV_per_atom": 183, "magnetic_order": "antiferromagnetic"}, "notes_on_the_results": {"notes": ["The remaining notes are on the crystal's structure and ground state.", "In its magnetic order, a distortion strains the crystal by up to 1.5%, which is averaged out in the structure that is given."]}, "run_times": {"this_property": ["Our DFT code, r²SCAN single point with Bader charges (20 atoms, 336 k-points, spin-polarised): 95 s on 16 vCPUs (AMD EPYC)."]}}